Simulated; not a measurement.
{"formula": "K5IO6", "space_group": "C2/m", "property": "refractive index and optical absorption", "method": {"name": "r²SCAN by independent particles, moved to HSE06's gap, without excitons, local fields, phonons or spin–orbit coupling", "program": "dft", "known_error": "In our tests on 54 crystals with direct gaps over 1.2 eV, it missed the refractive index measured below the gap by 3% on average, while Abbe numbers were about a quarter too high, and absorption near the edge was often only half the measured."}, "notes": ["If p, d or f levels of I form a band edge, spin–orbit coupling mixes them, which can brighten a weak or forbidden transition, though not one that parity forbids.", "The onsets share the error of HSE06's gap. In our tests on 150 semiconductors to which it gave 1 to 4 eV, HSE06 missed the measured gap by 0.3 eV on average, and was up to about 1 eV too narrow in ionic ones.", "The remaining notes are on the crystal's structure and ground state.", "The gap in r²SCAN is typically 20 to 30% too narrow, by our tests."], "values": {"refractive_index_at_long_wavelengths": 1.67, "electronic_permittivity": 2.78, "refractive_index_at_589_nm": 1.69, "refractive_index_at_589_nm_by_polarisation": {"at 5° from a": 1.68, "along b": 1.69, "nearly perpendicular to the ab plane": 1.7}, "birefringence_at_long_wavelengths": 0.011, "birefringence_at_589_nm": 0.013, "abbe_number": 38, "onset_of_direct_absorption_at_1_per_μm_eV": 4.41, "onset_above_band_gap_eV": 0.86, "onset_of_direct_absorption_at_10_per_μm_eV": 5.11, "direct_absorption_at_589_nm_per_μm": 0, "efficiency_of_an_ideal_solar_cell_0.5_μm_thick_by_direct_absorption_percent": 0.0}, "structure": {"cell": {"a": 6.462, "b": 10.973, "c": 6.244, "beta": 111.1}, "sites": [["K", "2a", 0, 0, 0], ["K", "4g", 0, 0.331, 0], ["K", "4h", 0, 0.1655, 0.5], ["I", "2d", 0, 0.5, 0.5], ["O", "4i", 0.3225, 0, 0.6862], ["O", "8j", 0.1857, 0.3766, 0.6921]], "relaxed_in": "r²SCAN", "starting_structure": "a calculated one, made by putting other elements into a structure from the Materials Project or the Crystallography Open Database and relaxing it with the learned potential PET-OMat"}, "ground_state": {"method": "r²SCAN", "program": "dft", "energy_above_hull_meV_per_atom": 0, "magnetic_order": "none"}, "notes_on_the_results": {"notes": ["Every transition is moved up by 1.10 eV, which makes the least direct gap 3.61 eV, as in HSE06. The band gap in HSE06 is 3.55 eV, and without phonons nothing is absorbed between the two.", "The transition across r²SCAN's least direct gap, at Γ, is forbidden or nearly so: its Kane energy 2|p|²/m is under 0.01 eV. The first transition at that point whose mean Kane energy is 1 eV or more lies 0.81 eV higher.", "Direct absorption that is under 1 per μm, but can still matter in a thick piece, begins at the least direct gap of 3.61 eV.", "The polarisations' onsets lie close together: their spread, from where one reaches 1 per μm to where all do, is 0.05 eV.", "Up to 11 eV, the mean ε₂, smoothed by 0.1 eV, has peaks of 1.3 at 5.7 eV and 6.0 at 10.1 eV."]}, "run_times": {"this_property": ["HSE06 single point with band energies (12 atoms, 60 k-points, bands at 4 k-points): 21 s on 16 vCPUs (AMD EPYC).", "r²SCAN single point with independent-particle optics (12 atoms, 100 k-points, 91 bands, k·p interpolation between the k-points): 42 s on 4 vCPUs (AMD EPYC).", "r²SCAN single point with independent-particle optics (12 atoms, 100 k-points, 1 k-point for the optics, 21 empty bands): 16 s on 4 vCPUs (AMD EPYC).", "Together these used 9.5 vCPU-minutes."]}}